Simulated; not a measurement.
{"formula": "Fe3Cr2Si3O12", "space_group": "Cc", "property": "relaxed structure and formation energy", "method": {"name": "r²SCAN+U (U = 2.5 eV on Fe and 1 eV on Cr)", "program": "dft", "known_error": "On oxides and halides with a U in our tests, it missed measured formation enthalpies by 0.03 eV per atom and volumes by 1% on average. Its competing phases and elements may have used any of our builds. Put on one zero, their energies agreed within 0.13 meV per atom in nine of ten, but about one magnetic run in fifty ended in another state."}, "notes": ["A learned potential took the relaxation's first steps, and DFT finished it. No distortion of lower symmetry was looked for, except any that an order of spins or orbitals brings, so the crystal may be unstable against one.", "The hull is built from a list of measured and predicted phases of these elements, in the same method. Most of those were relaxed by a learned potential and then loosely by DFT, which in a few left the potential's cell as it was.", "The energies of the metals with a U, and of O₂, F₂ and Cl₂, each have a shift that is fitted to measured formation enthalpies.", "A label such as Fe1 counts that element's sites, in the structure's order.", "The formation energy is relative to Fe's fitted energy, Cr's fitted energy, diamond Si and O₂'s fitted energy.", "Our list of phases has no other structure of this formula, so none was compared.", "In our tests on oxides, the gap in r²SCAN with a U missed measured ones by 0.5 eV on average, and was about as often too wide as too narrow.", "r²SCAN+U can choose the wrong magnetic order, or give one to a crystal that really has none.", "With a U, an order of the d orbitals can distort a crystal far more than it really does."], "caution": "Some of these results are doubtful; see the notes after them.", "structure": {"cell": {"a": 11.693, "b": 16.554, "c": 10.102, "beta": 125.17}, "sites": [["Fe", "4a", 0, 0.063, 0], ["Fe", "4a", 0.1218, 0.4369, 0.248], ["Fe", "4a", 0.249, 0.1863, 0.0014], ["Fe", "4a", 0.3098, 0.1266, 0.3713], ["Fe", "4a", 0.3114, 0.3739, 0.8751], ["Fe", "4a", 0.3697, 0.1871, 0.7485], ["Cr", "4a", 0.0602, 0.2505, 0.1235], ["Cr", "4a", 0.0608, 0.25, 0.6242], ["Cr", "4a", 0.3117, 0.0005, 0.6241], ["Cr", "4a", 0.3116, 0.4997, 0.6244], ["Si", "4a", 0.0004, 0.4369, 0.4997], ["Si", "4a", 0.0611, 0.3762, 0.8747], ["Si", "4a", 0.062, 0.1242, 0.3754], ["Si", "4a", 0.1227, 0.0633, 0.7479], ["Si", "4a", 0.2504, 0.3124, 0.4995], ["Si", "4a", 0.3719, 0.3131, 0.2473], ["O", "4a", 0.015, 0.1884, 0.9319], ["O", "4a", 0.0439, 0.3545, 0.0204], ["O", "4a", 0.0807, 0.1467, 0.2309], ["O", "4a", 0.1061, 0.3116, 0.316], ["O", "4a", 0.1302, 0.3036, 0.8324], ["O", "4a", 0.166, 0.0614, 0.9335], ["O", "4a", 0.1658, 0.4531, 0.6426], ["O", "4a", 0.1691, 0.4504, 0.9139], ["O", "4a", 0.1743, 0.155, 0.7455], ["O", "4a", 0.1958, 0.0079, 0.2079], ["O", "4a", 0.2252, 0.1049, 0.5223], ["O", "4a", 0.2263, 0.2919, 0.6404], ["O", "4a", 0.2592, 0.2416, 0.2075], ["O", "4a", 0.3088, 0.4034, 0.5072], ["O", "4a", 0.3148, 0.4042, 0.2419], ["O", "4a", 0.3604, 0.2404, 0.5338], ["O", "4a", 0.3962, 0.2935, 0.1064], ["O", "4a", 0.3975, 0.1036, 0.2294], ["O", "4a", 0.4263, 0.0081, 0.5383], ["O", "4a", 0.448, 0.1546, 0.002], ["O", "4a", 0.4548, 0.4505, 0.8352], ["O", "4a", 0.4573, 0.4537, 0.1062], ["O", "4a", 0.4594, 0.0608, 0.8151], ["O", "4a", 0.491, 0.3037, 0.9163]], "relaxed_in": "r²SCAN+U (U = 2.5 eV on Fe and 1 eV on Cr)", "before_relaxation": {"source": "a calculated one from the Materials Project", "space_group": "Ia-3d", "cell": {"a": 11.847}, "sites": [["Fe", "24c", 0.125, 0, 0.25], ["Cr", "16a", 0, 0, 0], ["Si", "24d", 0.375, 0, 0.25], ["O", "96h", 0.0349, 0.0523, 0.6569]]}}, "values": {"formation_energy_eV_per_atom": -2.431, "energy_above_hull_meV_per_atom": 34, "band_gap_eV": 3.11, "gap_is_direct": true, "least_direct_gap_eV": 3.11, "density_g_per_cm3": 4.55, "volume_Å3_per_atom": 9.99, "magnetic_order": "ferromagnetic", "kind_of_order_is_decided_in_this_method": false, "net_moment_μB_per_formula_unit": 18.0, "dimensions_of_bonding": 3, "is_polar": false, "nearest_neighbours_Å": {"Si–O": 1.64, "Cr–O": 1.96, "Fe–O": 2.21}, "neighbours": {"Fe1, Fe2, Fe3, Fe4, Fe5 and Fe6": "8 O at 2.21 to 2.44 Å", "Cr1, Cr2, Cr3 and Cr4": "6 O at 1.96 to 1.98 Å [CrO₆ octahedron]", "Si1, Si2, Si3, Si4, Si5 and Si6": "4 O at 1.64 Å [SiO₄ tetrahedron, angles 99 to 115°]", "O1, O2, O3, O4, O5, O6, O7, O8, O9, O10, O11, O12, O13, O14, O15, O16, O17, O18, O19, O20, O21, O22, O23 and O24": "1 Si at 1.64 Å, 1 Cr at 1.96 to 1.98 Å (Si–O–Cr 128 to 131°) and 2 Fe at 2.21 to 2.44 Å"}, "shortest_distances_of_other_pairs_Å": {"Fe–Si": 2.92, "Fe–Cr": 3.24, "Cr–Si": 3.25, "Fe–Fe": 3.52, "Si–Si": 3.55}, "lowest_mixture_of_other_formulas": [{"formula": "FeCr2O4", "space_group": "I4_1/amd", "share_of_atoms": 0.35, "formation_energy_eV_per_atom": -2.165}, {"formula": "Fe2SiO4", "space_group": "Pnma", "share_of_atoms": 0.35, "formation_energy_eV_per_atom": -2.203, "structure_is_from": "the Materials Project"}, {"formula": "SiO2", "space_group": "P3_221", "share_of_atoms": 0.3, "formation_energy_eV_per_atom": -3.12, "structure_is_from": "the Materials Project"}], "energy_above_that_mixture_meV_per_atom": 34}, "measured": ["Measured on Cr2Fe3Si3O12 (Ia-3d): volume 9.93 Å³/atom (diffraction)."], "notes_on_the_results": {"notes": ["The crystal's structure is within 0.1 Å of space group Ia-3d.", "The crystal's relaxation began in space group Ia-3d with 80 atoms in the primitive cell, and didn't keep that symmetry.", "Through its 8 O, each Fe shares edges with 4 Fe, 4 Cr and 2 Si, and corners with 4 Si. Through its 6 O, each Cr shares edges with 6 Fe, and corners with 6 Si. Through its 4 O, each Si shares edges with 2 Fe, and corners with 4 Fe and 4 Cr.", "The relaxed crystal is itself among the listed phases, one from the Materials Project, and the Materials Project or the COD lists a sample in its space group.", "The magnetic order is undecided, since the lowest states are too close to rank with confidence.", "Occupations of the d shells' natural orbitals, out of 1 for each spin, with U = 1 eV on Cr and 2.5 eV on Fe: Fe1, majority 1.00 × 5 and minority 0.99, 0.08, 0.07, 0.05, 0.03; Fe2, majority 1.00 × 5 and minority 0.99, 0.07 × 2, 0.05, 0.03; Fe5, majority 1.00 × 5 and minority 0.99, 0.07 × 2, 0.05, 0.03; Fe6, majority 1.00 × 5 and minority 0.99, 0.08, 0.07, 0.05, 0.03. Other sites are left out.", "The electrons with a U may settle in several states, and this is the lowest that a search found in this cell. The orbitals with a U have less symmetry than the starting structure, and the atoms were free to follow.", "The band gap is direct, at a point near k = (0.33, 0, −0.42). Both edges of the gap belong to the minority spin. The valence bands are as high at a point near k = (0.5, 0, −0.25), to within 0.01 eV. The conduction bands are as low at a point near k = (0, 0.5, 0), to within 0.01 eV. Here k is in the reciprocal axes of the conventional cell."]}, "run_times": {"relaxation_and_ground_state": ["The learned potential PET-OMat, first guess at the structure, which DFT may not use (80 atoms): 15 s on 4 vCPUs (AMD EPYC).", "r²SCAN+U single point, 27 runs (spin-polarised): from 12 s (80 atoms, 3×3×3 k-mesh) to 5.0 min (80 atoms, 60 k-points) on 16 vCPUs, summing to 28 min.", "r²SCAN+U single point, 35 runs: from 50 s (80 atoms, 8 k-points, spin-polarised, light settings) to 7.4 min (160 atoms, 4 k-points, spin-polarised, light settings) on 4 vCPUs, summing to 97 min.", "r²SCAN+U single point, 7 runs (spin-polarised): from 5 s (80 atoms, 8 k-points, light settings) to 6 s (160 atoms, 4 k-points, light settings) on one H100 GPU, summing to 36 s.", "r²SCAN+U search for the lowest filling of the orbitals (80 atoms, 2×2×2 k-mesh, spin-polarised, light settings): 24 min on 32 vCPUs (AMD EPYC).", "r²SCAN+U search for the lowest filling of the orbitals (80 atoms, 4 k-points, spin-polarised, light settings): 13 min on 16 vCPUs (AMD EPYC).", "r²SCAN+U search for the lowest filling of the orbitals (80 atoms, 4 k-points, spin-polarised, light settings): 6.8 min on 4 vCPUs (Intel Xeon Platinum 8488C).", "r²SCAN+U relaxation, 3 runs (80 atoms, spin-polarised): from 2.6 min (60 k-points, 2 steps) to 5.6 min (16 k-points, 4 steps) on 16 vCPUs (AMD EPYC), summing to 12 min.", "r²SCAN+U relaxation (80 atoms, 16 k-points, spin-polarised, 6 steps): 10 s on one H100 GPU.", "r²SCAN+U single point with band energies (80 atoms, 60 k-points, bands at 26 k-points, spin-polarised): 7.8 min on 16 vCPUs (Intel Xeon).", "r²SCAN+U single point with band energies (80 atoms, 60 k-points, bands at 46 k-points, spin-polarised): 13 s on one H100 GPU.", "Together these used 36 vCPU-hours and 59 s of an H100."]}}